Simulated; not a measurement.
{"formula": "SrCuScTeS2", "space_group": "Cmcm", "property": "dielectric response", "method": {"name": "r²SCAN perturbation theory, at 0 K", "program": "dft", "known_error": "In our tests against measurements, in r²SCAN, electronic permittivities over 5, in transition metals' compounds, were typically 16% too high (12 crystals), and static ones under 20 in those compounds were 13% off (10, mostly measured at room temperature)."}, "notes": ["In our tests on crystals that have gaps under 1.5 eV and no Pb or Bi, the electronic permittivity was up to 40% off.", "Our six compounds of Cu had electronic permittivities 15 to 38% too high.", "The indices and the reflectance, at normal incidence, hold well below the gap and above the vibrations, and the polarisability is by Clausius and Mossotti's relation. A single permittivity is a mean over directions, and the single index and the reflectance follow from the mean electronic permittivity. The principal indices are listed lowest first, and the birefringence is their spread.", "Tensors have x along a and y in the plane of a and b, and a Born tensor is that of the atom at its site's listed position, with a row for each direction of the field.", "The listed frequencies are harmonic, at Γ and transverse, with each degenerate set given once. Stability away from Γ wasn't calculated.", "The values leave out spin–orbit coupling.", "The remaining notes are on the crystal's structure and ground state.", "r²SCAN puts Cu's and Ag's filled d levels too high, so such a compound's gap is typically 0.6 to 1.1 eV too narrow, and can close."], "caution": "Some of these results are doubtful; see the notes after them.", "values": {"static_permittivity": 18.4, "electronic_permittivity": 7.37, "ionic_permittivity": 11.0, "refractive_index": 2.71, "principal_refractive_indices": [2.407, 2.812, 2.898], "birefringence": 0.491, "reflectance_below_the_gap": 0.213, "electronic_polarisability_Å3_per_formula_unit": 23.3, "static_permittivity_tensor": [[21.4, 0, 0], [0, 11.4, 0], [0, 0, 22.3]], "electronic_permittivity_tensor": [[7.91, 0, 0], [0, 5.79, 0], [0, 0, 8.4]], "born_charges_e": [{"site": "Sr", "mean": 2.82, "tensor": [[2.73, 0, 0], [0, 3.65, 0], [0, 0, 2.08]]}, {"site": "Cu", "mean": 0.22, "tensor": [[0.27, 0, 0], [0, 0.32, 0], [0, 0, 0.06]]}, {"site": "Sc", "mean": 3.88, "tensor": [[4.75, 0, 0], [0, 1.75, -0.24], [0, -0.15, 5.13]]}, {"site": "Te", "mean": -2.07, "tensor": [[-1.42, 0, 0], [0, -1.82, 0], [0, 0, -2.96]]}, {"site": "S", "mean": -2.42, "tensor": [[-3.17, 0, 0], [0, -1.95, 0.39], [0, 0.57, -2.15]]}], "infrared_active_frequencies_cm-1": [44, 79, 91, 113, 120, 144, 152, 161, 162, 168, 186, 206, 245, 275, 286, 306], "permittivity_that_each_adds": [0.68, 0.43, 0.15, 0.03, 0.81, 1.99, 0.58, 1.11, 0.33, 0.08, 3.71, 0.14, 0.71, 0.01, 0.19, 0.08], "other_optical_frequencies_cm-1": [52, 62, 77, 90, 101, 102, 110, 127, 160, 168, 181, 194, 199, 256, 267, 271, 283], "highest_polar_longitudinal_frequency_cm-1": 322}, "structure": {"cell": {"a": 3.921, "b": 13.939, "c": 10.528}, "sites": [["Sr", "4c", 0, 0.2112, 0.25], ["Cu", "4c", 0, 0.5208, 0.25], ["Sc", "4a", 0, 0, 0], ["Te", "4c", 0, 0.9012, 0.25], ["S", "8f", 0, 0.3853, 0.5715]], "relaxed_in": "r²SCAN", "starting_structure": "a calculated one from the Open Quantum Materials Database"}, "ground_state": {"method": "r²SCAN", "program": "dft", "energy_above_hull_meV_per_atom": 94, "magnetic_order": "none"}, "notes_on_the_results": {"notes": ["The k-mesh may be coarse for the vibrations. It wasn't refined further, since a small error in their forces would change the static permittivity by under 4%.", "The least direct gap is only 0.52 eV in r²SCAN, whose gaps are usually too narrow, so the electronic permittivity and the figures that grow with it may be too large. In our tests r²SCAN's ε∞ was 7% above measurement in GaAs, but 29% in Cu₂O, whose band edge has d states.", "Of the 11.0 that the ions add to the mean permittivity, 3.71 comes from the vibration at 186 cm⁻¹ (kinetic energy 66% S and 26% Sc), 1.99 from that at 144 cm⁻¹ (38% Sc, 35% S and 20% Sr) and 1.11 from that at 161 cm⁻¹ (65% Sc, 15% S and 12% Te). The lowest vibration that adds 0.1 or more is at 44 cm⁻¹ (48% Sr, 20% Te, 15% Sc and 14% S), and adds 0.68. The polar vibrations' mean frequency, weighted by what each adds and taken over inverse squares, is 117 cm⁻¹.", "The lowest optical vibration's kinetic energy is 48% Sr, 20% Te, 15% Sc and 14% S, and the highest one's 56% S and 42% Sc.", "The structure's symmetry forbids piezoelectricity."]}, "run_times": {"this_property": ["r²SCAN DFPT Γ-point phonons, permittivity and Born charges with their ground state (12 atoms, 144 k-points, further k-points of its own for the field's response): 1.7 min on 16 vCPUs (AMD EPYC)."]}}